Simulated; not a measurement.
{"formula": "Na4BaCl6", "space_group": "Cmcm", "property": "band gap", "method": {"name": "HSE06, without phonons or spin–orbit coupling, but for the values that name the coupling", "program": "dft"}, "notes": ["Coordinates of k are in the reciprocal axes of the conventional cell."], "values": {"band_gap_eV": 6.33, "gap_type": "indirect", "valence_top_at": "Γ", "conduction_bottom_at": "zone-boundary point k = (0, 1, 0)", "least_direct_gap_eV": 6.44, "least_direct_gap_at": "zone-boundary point k = (0, 1, 0)", "band_gap_with_spin_orbit_eV": 6.3}, "structure": {"cell": {"a": 4.11, "b": 12.908, "c": 19.952}, "sites": [["Na", "8f", 0, 0.0937, 0.1232], ["Na", "8f", 0, 0.3612, 0.0385], ["Ba", "4c", 0, 0.8391, 0.25], ["Cl", "4a", 0, 0, 0], ["Cl", "4c", 0, 0.166, 0.25], ["Cl", "8f", 0, 0.2685, 0.5881], ["Cl", "8f", 0, 0.4541, 0.1598]], "relaxed_in": "r²SCAN+rVV10", "starting_structure": "a calculated one from the Alexandria database"}, "ground_state": {"method": "r²SCAN+rVV10", "program": "dft", "energy_above_hull_meV_per_atom": 28, "band_gap_eV": 5.48, "magnetic_order": "none"}, "notes_on_the_results": {"notes": ["The gap with spin–orbit coupling is HSE06's, less the 0.03 eV that the coupling takes from the gap in r²SCAN on this structure."], "on_the_method": {"known_error": "In our tests on 19 halides to which it gave over 6 eV, HSE06 was 2 eV narrower than the measured gap on average."}}, "run_times": {"this_property": ["HSE06 single point with band energies (22 atoms, 15 k-points, bands at 5 k-points): 16 s on 16 vCPUs (AMD EPYC).", "r²SCAN single point (22 atoms, 24 k-points): 21 s on 4 vCPUs (Intel Xeon).", "r²SCAN single point (22 atoms, 80 k-points): 10 s on 16 vCPUs (AMD EPYC).", "r²SCAN single point with band energies (22 atoms, 24 k-points, bands at 38 k-points): 12 s on 16 vCPUs (Intel Xeon).", "r²SCAN single point with band energies (22 atoms, 24 k-points, bands at 8 k-points): 25 s on 4 vCPUs (Intel Xeon).", "r²SCAN+SOC single point with band energies (22 atoms, 24 k-points, with a search for the band edges over many further k-points): 24 s on 16 vCPUs (Intel Xeon).", "Together these used 20 vCPU-minutes.", "Of these, the runs added for a study of the band edges with spin–orbit coupling (methods run: r²SCAN, r²SCAN+SOC) used 15 vCPU-minutes.", "A calculation may also rest on runs that weren't added for it."]}}